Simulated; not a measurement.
{"material": "amorphous SiO₂/largely crystalline HfO₂ with an oxide layer of 75% Li and 25% Na", "family": "dipole layers between amorphous silica and largely crystalline hafnia", "design": {"dopant": "Li", "codopant": "Na", "share": 25}, "added_cations_1e14_per_cm2": {"Li": 5.44, "Na": 1.81}, "method": "Learned potentials made this structure. NEP89 quenched the two films, and PET-MAD relaxed them, and then, with every mass set to 25 u, melted the middle of the stack at 5000 K, held it at 3200 K for 4.5 ps, cooled it to 1400 K in 9 ps and then to 100 K, and relaxed it. r²SCAN at 500 eV (PAW, Γ point, dipole correction) then relaxed it for up to 12 steps, towards 0.12 eV/Å. Atoms tagged 0 stayed where the potentials put them, and those tagged 2 moved as one body. The undoped stacks' and crystalline oxides' values were calculated beforehand in the DFT code, with the same PAW files. A threshold shift is the vacuum step of a blank, which is the same stack with a layer of HfO₂, less this stack's.", "check_against_measurements": "This method missed its check: for six elements, differences between mean shifts were 0.32 V off, where 0.25 was allowed and predicting no change gives 0.44. That supports a large change's direction, and not its size. The other quantities are unchecked. No measured shift was compared for Li. No measured shift was compared for Na.", "limits": "There is no silicon channel, gate metal or fixed charge, and the layer was put at the interface by hand. The potentials have no explicit long-range electrostatics. PET-MAD's energies favour large dipoles more than r²SCAN's do, so it probably exaggerates differences between layers. The slab's free faces can set its gap. The melt's height is fixed by an assumed volume for each oxide, which the added thickness mostly repeats.", "note": "This is one small glass. Its step scatters from glass to glass by 0.6 to 1.2 V, depending on the layer, so only the mean of many is a prediction. A state's shares are as the DFT code divides it among the atoms, and another division would give other shares.", "zero_of_the_shifts": "The blank only adds HfO₂ to HfO₂, which should shift nothing, yet its vacuum step lies 0.26 ± 0.05 V from that of the stack with no layer, for an unknown cause. So the zero of these shifts is unsure by about that much, and those from the blank were mostly more negative than the measured ones.", "threshold_shift_of_all_cells_V": {"mean": -1.028, "standard_error": 0.078, "cells": 127, "mean_from_the_stack_with_no_layer": -0.762}, "r2SCAN": {"vacuum_step_hafnia_less_silica_eV": 0.561, "slab_gap_eV": 3.562, "highest_filled_state_shares": {"O": 0.95, "Si": 0.0, "Hf": 0.05, "Li": 0.0, "Na": 0.0}, "lowest_empty_state_shares": {"O": 0.68, "Si": 0.29, "Hf": 0.01, "Li": 0.01, "Na": 0.01}, "threshold_shift_V": -2.238, "largest_force_left_eV_per_angstrom": 0.272, "dopants": {"Li": {"effective_coordination_number": 3.25, "oxygen_bond_angstrom": 1.98, "share_of_its_oxygens_on_Si": 0.48, "share_of_its_oxygens_on_Hf": 0.71}, "Na": {"effective_coordination_number": 3.52, "oxygen_bond_angstrom": 2.324, "share_of_its_oxygens_on_Si": 0.5, "share_of_its_oxygens_on_Hf": 0.5}}, "Si_O_Si_bridges": 43, "oxygens_on_one_Si": 10, "O_O_bonds": 0}, "structure_from_the_learned_potentials": {"cell_angstrom": [10.5, 10.5, 28.0], "elements": "O O O O Si O O Si Si Si O O Si O O O O Si Si O O O O O Si Si O Si O O O O O Si Si Si O Si Si Si Si O O O O O O Si O O O O O O O O O O Si Si Si O O Si O O Si O O O Si O O O Hf O O Hf O O O Hf O O Hf O Hf Hf O O O O Hf Hf Hf O O O Hf Hf O O O O O O O Hf Hf Hf Hf O O Hf Hf O O O O Hf O O Hf Hf O Hf O Hf O O O Hf O O O O O O Hf O O O O O O O O Li Li Na Li Li Li Na Li O", "tags": "010010111110011101101110100110101000000001110010011010100001000001101110212112121222212221121112211222222211111112221111121121121212121222221211111111111111", "positions_angstrom": [[6.782, 2.084, 7.666], [0.101, 6.984, 10.249], [2.41, 1.189, 8.463], [6.141, 0.869, 5.426], [3.068, 7.344, 13.471], [6.708, 7.78, 6.695], [6.229, 6.831, 12.017], [9.696, 0.997, 12.176], [10.422, 5.33, 9.923], [6.979, 8.254, 12.1], [2.267, 3.499, 12.544], [4.824, 8.987, 5.547], [7.979, 6.825, 7.113], [5.489, 1.175, 12.631], [4.975, 5.845, 10.125], [0.898, 4.247, 10.535], [10.348, 5.186, 8.348], [2.556, 0.495, 9.921], [8.922, 7.148, 10.001], [9.706, 1.882, 8.069], [1.832, 1.686, 10.761], [7.288, 8.444, 13.661], [8.816, 5.495, 10.373], [5.014, 4.557, 7.863], [5.415, 0.368, 11.264], [10.426, 5.354, 6.733], [1.465, 5.712, 6.281], [0.904, 3.373, 13.494], [1.994, 9.443, 9.622], [2.702, 5.34, 8.559], [0.182, 4.749, 13.805], [10.083, 3.88, 6.176], [10.331, 2.458, 12.585], [9.359, 0.531, 8.903], [7.016, 2.098, 6.053], [4.957, 0.007, 6.154], [5.346, 5.989, 5.605], [6.513, 0.741, 8.523], [1.21, 9.049, 8.187], [5.143, 7.518, 6.214], [9.977, 2.309, 6.522], [8.299, 8.1, 11.117], [0.294, 10.319, 12.519], [1.492, 2.549, 14.771], [9.336, 6.486, 6.237], [7.905, 10.429, 8.542], [3.898, 0.156, 10.716], [2.366, 6.455, 7.432], [0.948, 1.643, 6.187], [6.086, 9.403, 11.416], [6.129, 1.15, 10.026], [7.331, 5.355, 7.302], [1.617, 8.036, 13.032], [8.602, 1.874, 5.713], [3.536, 3.676, 10.144], [1.222, 7.476, 7.977], [6.362, 3.542, 5.653], [3.753, 7.246, 7.078], [2.174, 0.802, 6.867], [4.889, 6.0, 11.744], [5.979, 4.816, 6.583], [10.334, 9.829, 8.462], [5.356, 10.391, 7.752], [4.13, 4.898, 9.18], [1.809, 9.721, 6.839], [3.449, 6.753, 11.977], [2.173, 3.274, 10.956], [3.577, 0.885, 6.047], [9.436, 0.868, 10.527], [4.884, 4.725, 12.702], [0.841, 9.365, 13.739], [8.545, 7.534, 8.432], [7.647, 5.653, 20.747], [1.375, 7.585, 16.536], [2.395, 6.772, 21.044], [9.658, 9.33, 18.107], [2.11, 10.037, 14.518], [9.397, 1.521, 21.045], [7.418, 1.645, 16.381], [7.645, 8.18, 20.555], [1.961, 4.524, 16.987], [4.145, 4.189, 22.144], [4.137, 2.932, 20.561], [5.895, 8.145, 22.507], [2.395, 1.524, 21.045], [7.42, 7.747, 16.587], [5.897, 6.771, 21.039], [4.144, 9.438, 22.142], [2.398, 5.338, 22.574], [2.352, 6.672, 18.806], [7.03, 3.527, 14.099], [0.642, 8.179, 20.558], [7.83, 8.455, 18.48], [1.185, 2.738, 16.772], [2.953, 6.203, 16.855], [5.898, 5.337, 22.567], [0.643, 2.93, 20.563], [6.094, 10.272, 15.288], [6.676, 1.54, 14.214], [5.896, 1.521, 21.044], [9.396, 2.894, 22.515], [2.393, 8.146, 22.513], [5.895, 0.085, 22.57], [2.396, 0.087, 22.571], [4.145, 0.406, 20.752], [7.645, 2.929, 20.56], [9.298, 1.37, 19.003], [8.011, 2.671, 18.067], [5.313, 4.329, 14.589], [0.62, 7.72, 18.428], [5.677, 0.729, 17.147], [6.094, 6.184, 15.1], [4.922, 2.407, 15.084], [0.645, 9.434, 22.142], [7.646, 9.434, 22.14], [9.396, 0.084, 22.572], [4.168, 8.083, 16.616], [3.738, 0.498, 16.817], [6.119, 7.005, 18.85], [6.405, 5.945, 17.192], [9.322, 6.922, 18.896], [7.646, 0.404, 20.753], [2.488, 9.562, 16.451], [5.778, 8.29, 15.127], [9.395, 8.142, 22.51], [0.518, 0.415, 18.537], [1.862, 9.395, 18.439], [7.647, 4.187, 22.14], [4.658, 5.007, 16.81], [9.395, 5.336, 22.569], [9.825, 2.932, 17.038], [0.646, 4.186, 22.146], [1.958, 1.901, 18.626], [5.894, 2.897, 22.512], [6.273, 9.697, 18.214], [0.646, 0.403, 20.752], [0.648, 5.651, 20.753], [2.394, 2.896, 22.517], [9.398, 6.77, 21.04], [4.137, 8.181, 20.558], [7.576, 4.526, 17.631], [4.145, 5.655, 20.752], [6.088, 1.939, 18.687], [4.285, 8.332, 13.826], [0.906, 0.559, 16.612], [8.374, 0.916, 13.14], [2.857, 6.255, 14.657], [3.538, 3.2, 18.798], [3.216, 1.462, 14.543], [8.653, 4.385, 12.8], [0.841, 6.244, 14.623], [4.705, 8.445, 18.708], [1.65, 7.933, 11.055], [9.348, 0.321, 15.656], [8.644, 8.008, 14.935], [10.161, 8.876, 14.66]]}, "structure_after_r2SCAN": {"cell_angstrom": [10.5, 10.5, 28.0], "elements": "O O O O Si O O Si Si Si O O Si O O O O Si Si O O O O O Si Si O Si O O O O O Si Si Si O Si Si Si Si O O O O O O Si O O O O O O O O O O Si Si Si O O Si O O Si O O O Si O O O Hf O O Hf O O O Hf O O Hf O Hf Hf O O O O Hf Hf Hf O O O Hf Hf O O O O O O O Hf Hf Hf Hf O O Hf Hf O O O O Hf O O Hf Hf O Hf O Hf O O O Hf O O O O O O Hf O O O O O O O O Li Li Na Li Li Li Na Li O", "tags": "010010111110011101101110100110101000000001110010011010100001000001101110212112121222212221121112211222222211111112221111121121121212121222221211111111111111", "positions_angstrom": [[6.782, 2.084, 7.666], [0.111, 7.01, 10.231], [2.41, 1.189, 8.463], [6.141, 0.869, 5.426], [3.047, 7.579, 13.395], [6.708, 7.78, 6.695], [6.19, 6.99, 11.906], [9.709, 1.105, 12.101], [10.434, 5.354, 9.921], [6.98, 8.386, 12.051], [2.35, 3.544, 12.462], [4.824, 8.987, 5.547], [7.979, 6.825, 7.113], [5.467, 1.383, 12.562], [4.911, 5.962, 10.047], [0.928, 4.263, 10.481], [10.348, 5.186, 8.348], [2.55, 0.501, 9.925], [8.933, 7.177, 10.007], [9.706, 1.882, 8.069], [1.814, 1.706, 10.724], [7.262, 8.573, 13.605], [8.826, 5.527, 10.377], [5.014, 4.557, 7.863], [5.401, 0.497, 11.248], [10.426, 5.354, 6.733], [1.465, 5.712, 6.281], [0.984, 3.476, 13.402], [2.003, 9.447, 9.609], [2.702, 5.34, 8.559], [0.251, 4.864, 13.59], [10.083, 3.88, 6.176], [10.424, 2.504, 12.556], [9.359, 0.531, 8.903], [7.016, 2.098, 6.053], [4.957, 0.007, 6.154], [5.346, 5.989, 5.605], [6.513, 0.741, 8.523], [1.21, 9.049, 8.187], [5.143, 7.518, 6.214], [9.977, 2.309, 6.522], [8.312, 8.164, 11.089], [0.235, 10.368, 12.338], [1.632, 2.834, 14.739], [9.336, 6.486, 6.237], [7.905, 10.429, 8.542], [3.895, 0.192, 10.714], [2.366, 6.455, 7.432], [0.948, 1.643, 6.187], [6.142, 9.569, 11.37], [6.095, 1.243, 9.979], [7.331, 5.355, 7.302], [1.589, 8.222, 12.958], [8.602, 1.874, 5.713], [3.574, 3.647, 10.089], [1.222, 7.476, 7.977], [6.362, 3.542, 5.653], [3.753, 7.246, 7.078], [2.174, 0.802, 6.867], [4.83, 6.191, 11.654], [5.979, 4.816, 6.583], [10.334, 9.829, 8.462], [5.356, 10.391, 7.752], [4.13, 4.898, 9.18], [1.809, 9.721, 6.839], [3.406, 6.957, 11.888], [2.199, 3.283, 10.898], [3.577, 0.885, 6.047], [9.404, 0.98, 10.473], [4.817, 4.888, 12.567], [0.786, 9.528, 13.635], [8.545, 7.534, 8.432], [7.583, 6.188, 20.578], [1.361, 8.04, 16.413], [2.331, 7.307, 20.874], [9.559, 9.788, 17.888], [2.032, 10.298, 14.345], [9.333, 2.055, 20.875], [7.451, 1.988, 16.167], [7.58, 8.714, 20.385], [1.66, 5.132, 16.539], [4.081, 4.723, 21.974], [4.073, 3.467, 20.391], [5.831, 8.68, 22.337], [2.33, 2.058, 20.876], [7.323, 8.124, 16.443], [5.833, 7.306, 20.869], [4.08, 9.972, 21.972], [2.334, 5.873, 22.404], [2.259, 7.105, 18.672], [7.019, 3.823, 13.858], [0.578, 8.713, 20.388], [7.744, 8.929, 18.317], [1.182, 3.215, 16.694], [2.918, 6.625, 16.813], [5.834, 5.871, 22.398], [0.579, 3.464, 20.393], [6.06, 10.618, 15.117], [6.746, 1.819, 14.069], [5.832, 2.056, 20.874], [9.332, 3.428, 22.346], [2.329, 8.68, 22.344], [5.831, 0.62, 22.401], [2.332, 0.622, 22.402], [4.081, 0.941, 20.582], [7.581, 3.464, 20.39], [9.224, 1.84, 18.825], [8.031, 3.091, 17.799], [5.338, 4.61, 14.434], [0.537, 8.174, 18.268], [5.587, 1.238, 16.916], [5.899, 6.44, 15.094], [5.008, 2.744, 15.104], [0.581, 9.969, 21.973], [7.582, 9.968, 21.971], [9.332, 0.618, 22.402], [4.12, 8.449, 16.487], [3.686, 0.859, 16.525], [6.06, 7.518, 18.716], [6.319, 6.346, 17.14], [9.234, 7.406, 18.723], [7.582, 0.939, 20.584], [2.341, 9.963, 16.301], [5.707, 8.654, 15.057], [9.33, 8.677, 22.34], [0.443, 0.854, 18.383], [1.779, 9.837, 18.304], [7.583, 4.722, 21.97], [4.542, 5.372, 17.135], [9.33, 5.871, 22.4], [9.798, 3.383, 16.801], [0.582, 4.72, 21.977], [1.821, 2.348, 18.443], [5.83, 3.431, 22.342], [6.217, 10.211, 17.996], [0.582, 0.937, 20.583], [0.583, 6.186, 20.584], [2.33, 3.431, 22.347], [9.333, 7.305, 20.871], [4.073, 8.716, 20.388], [7.55, 4.951, 17.424], [4.08, 6.19, 20.583], [5.975, 2.534, 18.388], [4.272, 8.583, 13.675], [0.836, 0.959, 16.453], [8.364, 1.103, 13.026], [2.932, 6.488, 14.578], [4.569, 3.988, 18.594], [3.295, 1.744, 14.633], [8.733, 4.608, 12.691], [1.043, 5.878, 14.885], [4.66, 8.975, 18.547], [1.668, 7.956, 11.048], [9.293, 0.481, 15.631], [8.621, 8.199, 14.872], [10.081, 9.156, 14.572]]}, "run_times": ["melt and quench of 2 cells with the learned potential PET-MAD, 64 runs (156 atoms): 2,222 to 4,991 s each on 4 vCPUs (AMD EPYC, Intel Xeon).", "r²SCAN relaxation, 127 runs (156 atoms): 95 to 758 s each on 16 vCPUs (AMD EPYC, Intel Xeon).", "HSE06 single point, 4 runs (156 atoms): 324 to 595 s each on 16 vCPUs (AMD EPYC, Intel Xeon)."]}